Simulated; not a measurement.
{"material": "amorphous P₂O₅ on GaN", "family": "amorphous insulators on GaN and silicon carbide", "design": {"channel": "GaN", "host": "P", "guest": null, "share": 0.1, "nitrogen": 0}, "what": "one cell of amorphous P₂O₅", "formula": "O80P32", "method": "Quenched from the melt with the learned potential PET-MAD, which also gave the vibrations, and relaxed with its cell in r²SCAN (our DFT code). The gap with vibrations is from one snapshot, so its difference from the gap at rest is noisy. A gap is at Γ. It passes over one filled level for every 20 anions, and up to as many empty ones that are spread over fewer than ten atoms. The optical permittivity is from r²SCAN in VASP.", "check_against_measurements": {"summary": "Barriers for holes were compared with 18 photoemission values from three groups, mostly of simple oxides on GaN. A change of insulator within one group's values was 0.63 eV off, against 1.03 eV for predicting no change, but among the metal oxides alone it was hardly better than predicting no change. Barriers for electrons failed the same check (1.6 eV off, no better than no change), and oxynitrides, the interface's own dipole and the other properties are unchecked.", "properties": {"barrier for holes": {"bar": "missed, with an error in a change of 0.63 eV, where 0.5 was allowed and predicting no change gives 1.03", "least_change_taken_as_resolved": "0.65 eV"}}, "failed": {"barrier for electrons": "an error in a change of 1.63 eV, against a bar of 0.50 and 1.60 for predicting no change"}}, "known_limit": "Against 12 measured cases on GaN and SiC, ten of this method's conduction edges were within about 0.8 eV, as often high as low. MgO's was about 3 eV too low, and that of an oxide of Al and Ti 1.5 eV too high. So a change in the barrier for electrons between insulators was no better than predicting none.", "caveats": ["By our own rule, a cell is partly crystallised if its cations' strongest Bragg peak is over half a perfect crystal's. Glassy ones have 0.15 to 0.4 of it, and some lie between.", "The hybrid's gaps of these glasses can miss those of real films by about 2 eV either way. Silica's is 9.9 eV against a measured 8.9 (Afanas'ev and Stesmans, 2000), and MgO's barriers on GaN are 2.3 eV for holes and 0.1 for electrons, against a measured 1.2 and 2.8 (Supardan and colleagues, 2019)."], "quench_ps": 14.4, "partly_crystallised": false, "density_g_cm3": 1.97, "optical_permittivity_zz": 2.006, "gap_ev": {"r2scan": 5.104, "hse06": 6.244, "dielectric_dependent_pbe0": 9.752, "dielectric_dependent_pbe0_with_vibrations": 8.779}, "cations": {"P": {"anions_around": 4.031, "median_bond_angstrom": 1.586}}, "largest_force_left_ev_angstrom": 0.133, "structure_from_learned_potential": {"lattice_angstrom": [[12.718, 0.0, 0.0], [0.0, 12.718, 0.0], [0.0, 0.0, 12.718]], "sites_fractional": [["O", 0.0041, 0.1252, 0.9396], ["O", 0.2696, 0.8384, 0.0452], ["O", 0.9824, 0.7505, 0.0659], ["O", 0.1721, 0.5873, 0.3219], ["P", 0.9964, 0.2466, 0.7051], ["P", 0.0026, 0.1725, 0.2001], ["P", 0.0391, 0.5796, 0.8805], ["P", 0.9397, 0.0752, 0.8425], ["O", 0.3434, 0.9779, 0.1631], ["O", 0.1654, 0.6908, 0.1195], ["O", 0.9457, 0.8684, 0.3518], ["P", 0.4136, 0.1928, 0.7516], ["O", 0.2347, 0.2966, 0.3819], ["O", 0.6936, 0.3341, 0.6507], ["O", 0.5279, 0.2188, 0.7963], ["O", 0.0179, 0.2418, 0.0993], ["P", 0.511, 0.9343, 0.4227], ["O", 0.1057, 0.1734, 0.4604], ["O", 0.0122, 0.0231, 0.5595], ["P", 0.9745, 0.2389, 0.9815], ["O", 0.889, 0.8514, 0.9225], ["P", 0.7156, 0.4429, 0.6263], ["O", 0.343, 0.28, 0.7355], ["P", 0.6109, 0.6222, 0.7275], ["O", 0.9155, 0.1794, 0.7723], ["O", 0.5471, 0.5805, 0.8312], ["P", 0.4644, 0.933, 0.1974], ["O", 0.7383, 0.4658, 0.5035], ["O", 0.3888, 0.9682, 0.9723], ["O", 0.7541, 0.4621, 0.3022], ["O", 0.0423, 0.3545, 0.3965], ["O", 0.5232, 0.622, 0.214], ["O", 0.0859, 0.8457, 0.2076], ["P", 0.8814, 0.4428, 0.773], ["O", 0.2853, 0.0206, 0.5866], ["O", 0.9488, 0.3603, 0.7073], ["O", 0.4475, 0.1296, 0.6486], ["O", 0.9152, 0.1363, 0.423], ["O", 0.1521, 0.5719, 0.8167], ["P", 0.338, 0.2239, 0.377], ["P", 0.0672, 0.6497, 0.3576], ["P", 0.8417, 0.2032, 0.3557], ["O", 0.815, 0.4058, 0.8571], ["O", 0.5012, 0.6799, 0.6929], ["O", 0.0144, 0.3257, 0.9204], ["O", 0.5315, 0.8387, 0.4799], ["O", 0.3509, 0.1891, 0.4947], ["O", 0.1122, 0.7607, 0.3834], ["P", 0.4111, 0.635, 0.2147], ["O", 0.966, 0.531, 0.7913], ["P", 0.2593, 0.5675, 0.8787], ["P", 0.6508, 0.1089, 0.4067], ["O", 0.3373, 0.1441, 0.2964], ["O", 0.247, 0.6802, 0.941], ["O", 0.8172, 0.4947, 0.6761], ["O", 0.0998, 0.2106, 0.2679], ["O", 0.7473, 0.1337, 0.3234], ["P", 0.0036, 0.1267, 0.5166], ["P", 0.2943, 0.9663, 0.0543], ["O", 0.5083, 0.1244, 0.9666], ["O", 0.0471, 0.5332, 0.9842], ["P", 0.4588, 0.0332, 0.8948], ["O", 0.0163, 0.6625, 0.2397], ["P", 0.7267, 0.4061, 0.3963], ["O", 0.9602, 0.2195, 0.5862], ["O", 0.465, 0.8229, 0.162], ["O", 0.851, 0.2311, 0.9958], ["O", 0.5455, 0.3239, 0.9702], ["O", 0.9879, 0.9891, 0.7884], ["O", 0.3431, 0.6979, 0.3024], ["O", 0.6121, 0.3565, 0.4069], ["P", 0.2924, 0.5883, 0.3501], ["P", 0.1142, 0.2681, 0.3791], ["O", 0.2872, 0.481, 0.9464], ["O", 0.5404, 0.0154, 0.1737], ["P", 0.0547, 0.7429, 0.1558], ["O", 0.8041, 0.302, 0.4145], ["O", 0.8262, 0.0629, 0.8935], ["O", 0.6219, 0.5224, 0.6515], ["P", 0.5644, 0.2259, 0.917], ["P", 0.7681, 0.1368, 0.9763], ["O", 0.7309, 0.0887, 0.0718], ["P", 0.4512, 0.6618, 0.8086], ["P", 0.9094, 0.7417, 0.9455], ["P", 0.0598, 0.876, 0.3408], ["O", 0.684, 0.1916, 0.9023], ["O", 0.8408, 0.651, 0.9591], ["O", 0.9997, 0.5932, 0.4287], ["O", 0.0141, 0.7, 0.875], ["P", 0.2634, 0.7206, 0.0533], ["O", 0.7059, 0.6825, 0.7399], ["O", 0.6821, 0.1376, 0.5123], ["P", 0.5414, 0.2954, 0.3205], ["O", 0.3742, 0.1017, 0.8292], ["O", 0.3563, 0.6609, 0.1012], ["O", 0.9846, 0.0613, 0.1901], ["O", 0.4372, 0.7488, 0.8806], ["P", 0.3761, 0.082, 0.558], ["O", 0.6185, 0.9939, 0.3829], ["O", 0.5599, 0.176, 0.3541], ["O", 0.4262, 0.3136, 0.3665], ["O", 0.1074, 0.2325, 0.7234], ["O", 0.2018, 0.0262, 0.0275], ["O", 0.439, 0.9324, 0.3254], ["O", 0.9017, 0.2347, 0.2549], ["O", 0.5608, 0.3218, 0.2124], ["O", 0.4652, 0.031, 0.4897], ["O", 0.3451, 0.5292, 0.2509], ["O", 0.5322, 0.9733, 0.8325], ["O", 0.3443, 0.5969, 0.7907], ["O", 0.1337, 0.9599, 0.365], ["O", 0.3189, 0.5582, 0.4563]]}, "structure_after_r2scan": {"lattice_angstrom": [[12.117, 0.829, 0.184], [0.829, 12.411, 0.043], [0.184, 0.043, 12.792]], "sites_fractional": [["O", 0.0792, 0.1752, 0.9465], ["O", 0.2727, 0.8636, 0.0565], ["O", 0.9416, 0.8195, 0.022], ["O", 0.098, 0.5899, 0.2798], ["P", 0.0457, 0.2497, 0.6967], ["P", 0.0273, 0.1711, 0.185], ["P", 0.9975, 0.6194, 0.8695], ["P", 0.0486, 0.0895, 0.864], ["O", 0.4269, 0.9393, 0.1494], ["O", 0.1147, 0.7791, 0.1246], ["O", 0.8586, 0.917, 0.3847], ["P", 0.4526, 0.194, 0.7569], ["O", 0.237, 0.2893, 0.3692], ["O", 0.7086, 0.3382, 0.6175], ["O", 0.5791, 0.1855, 0.7912], ["O", 0.024, 0.2744, 0.1114], ["P", 0.5411, 0.9224, 0.4269], ["O", 0.1292, 0.1556, 0.4527], ["O", 0.0456, 0.0169, 0.5743], ["P", 0.9938, 0.2739, 0.9904], ["O", 0.8, 0.9011, 0.8872], ["P", 0.7233, 0.4509, 0.6023], ["O", 0.3894, 0.3004, 0.7537], ["P", 0.6082, 0.6159, 0.7409], ["O", 0.9926, 0.1696, 0.7752], ["O", 0.538, 0.5582, 0.8315], ["P", 0.4758, 0.8439, 0.2298], ["O", 0.7356, 0.486, 0.482], ["O", 0.4106, 0.9514, 0.9586], ["O", 0.7525, 0.4665, 0.2798], ["O", 0.0256, 0.336, 0.3844], ["O", 0.4762, 0.5906, 0.2428], ["O", 0.947, 0.8918, 0.2029], ["P", 0.8818, 0.4516, 0.7582], ["O", 0.2971, 0.0382, 0.6157], ["O", 0.9818, 0.3645, 0.7193], ["O", 0.4724, 0.131, 0.6482], ["O", 0.9292, 0.1373, 0.4395], ["O", 0.1219, 0.621, 0.8152], ["P", 0.3557, 0.2192, 0.3809], ["P", 0.9838, 0.6622, 0.3069], ["P", 0.8535, 0.1951, 0.3586], ["O", 0.7984, 0.4165, 0.8285], ["O", 0.4951, 0.7004, 0.7251], ["O", 0.001, 0.3756, 0.9384], ["O", 0.5889, 0.826, 0.4804], ["O", 0.3564, 0.1932, 0.5013], ["O", 0.0234, 0.7696, 0.347], ["P", 0.3611, 0.6404, 0.2389], ["O", 0.9474, 0.5471, 0.7853], ["P", 0.2275, 0.6051, 0.8857], ["P", 0.6797, 0.0868, 0.428], ["O", 0.3826, 0.1292, 0.3099], ["O", 0.2046, 0.7195, 0.9524], ["O", 0.8319, 0.4907, 0.6458], ["O", 0.1212, 0.1874, 0.2625], ["O", 0.765, 0.121, 0.3368], ["P", 0.0283, 0.1192, 0.5211], ["P", 0.3401, 0.9678, 0.0638], ["O", 0.5763, 0.0476, 0.9326], ["O", 0.0078, 0.5866, 0.9779], ["P", 0.4827, 0.9985, 0.8702], ["O", 0.9489, 0.6939, 0.1858], ["P", 0.7229, 0.4218, 0.3784], ["O", 0.9886, 0.2237, 0.5904], ["O", 0.378, 0.7777, 0.2343], ["O", 0.8772, 0.2304, 0.9906], ["O", 0.5799, 0.2463, 0.9856], ["O", 0.1374, 0.005, 0.8369], ["O", 0.2679, 0.6757, 0.3318], ["O", 0.6016, 0.3883, 0.3979], ["P", 0.2149, 0.5621, 0.3365], ["P", 0.1196, 0.2523, 0.3698], ["O", 0.2553, 0.5097, 0.9489], ["O", 0.5906, 0.8022, 0.2074], ["P", 0.9801, 0.7974, 0.13], ["O", 0.7989, 0.3032, 0.4036], ["O", 0.9402, 0.05, 0.9137], ["O", 0.6203, 0.5358, 0.6431], ["P", 0.6167, 0.1635, 0.9093], ["P", 0.8364, 0.1128, 0.9763], ["O", 0.7986, 0.0663, 0.0722], ["P", 0.4402, 0.6607, 0.8334], ["P", 0.8375, 0.7939, 0.9292], ["P", 0.9688, 0.8981, 0.3343], ["O", 0.7474, 0.137, 0.8878], ["O", 0.7783, 0.7133, 0.9802], ["O", 0.9013, 0.613, 0.3662], ["O", 0.9367, 0.7346, 0.8457], ["P", 0.2279, 0.7549, 0.0644], ["O", 0.7098, 0.657, 0.7651], ["O", 0.7216, 0.0713, 0.5319], ["P", 0.5579, 0.2892, 0.3407], ["O", 0.4058, 0.108, 0.8346], ["O", 0.2985, 0.6637, 0.1198], ["O", 0.0324, 0.0688, 0.1328], ["O", 0.4295, 0.727, 0.9267], ["P", 0.3895, 0.0859, 0.5715], ["O", 0.6265, 0.9965, 0.3712], ["O", 0.5874, 0.1919, 0.4224], ["O", 0.4288, 0.3158, 0.3682], ["O", 0.1652, 0.2422, 0.693], ["O", 0.2671, 0.0687, 0.0747], ["O", 0.4572, 0.9116, 0.3381], ["O", 0.9129, 0.2082, 0.2532], ["O", 0.5983, 0.2694, 0.2347], ["O", 0.4735, 0.0139, 0.4981], ["O", 0.2954, 0.517, 0.2462], ["O", 0.5191, 0.9229, 0.7873], ["O", 0.3229, 0.6278, 0.8014], ["O", 0.0577, 0.9663, 0.3427], ["O", 0.2051, 0.5103, 0.4376]]}, "run_times": ["r²SCAN and HSE06 on the channel's crystal in our DFT code (4 atoms): 11 s on 16 vCPUs (Intel Xeon).", "melt, quench and vibrations of the glass with PET-MAD, 6 runs (112 atoms): 2,227 to 4,585 s each on 4 vCPUs (AMD EPYC).", "r²SCAN relaxation of the glass in our DFT code, 6 runs (112 atoms): 419 to 1,302 s each on 16 vCPUs (AMD EPYC, Intel Xeon).", "levels of the glass in our DFT code, once with HSE06 and twice with dielectric-dependent PBE0, 6 runs (112 atoms): 231 to 445 s each on 16 vCPUs (AMD EPYC, Intel Xeon).", "melt and quench of the insulator on the channel with PET-MAD, 10 runs (289 atoms): 955 to 2,110 s each on 16 vCPUs (AMD EPYC, Intel Xeon).", "r²SCAN relaxation of the stack in our DFT code, 10 runs (379 atoms): 726 to 1,161 s each on 16 vCPUs (AMD EPYC, Intel Xeon)."]}